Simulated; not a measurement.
{"formula": "MoFeNi2", "space_group": "I4/mmm", "property": "plasma frequency and Fermi velocity", "method": {"name": "r²SCAN", "program": "The DFT code and BoltzTraP2 26.3.1", "known_error": "In our tests on 28 metals, its plasma frequencies missed the measured ones by 13% in the median and were mostly too high, most of all in the magnets Fe and FeSn, at 1.7 and 2.6 times the measured."}, "notes": ["BoltzTraP2 interpolated the bands from 380 irreducible k-points. The sums over the Fermi surface are at 300 K, without spin–orbit coupling. The plasma frequency is Drude's, unscreened. All electrons are taken to have one mean free path λ, which isn't calculated. Correlations that make electrons heavier are left out.", "These are the figures of the magnetic order that is given, and can change much with that order.", "The remaining notes are on the crystal's structure and ground state.", "r²SCAN puts the magnetic metals Cr, Fe and Co too low in energy beside many of their compounds, so one that has been made can seem unstable, most of all where that element is among its competing phases.", "r²SCAN can give a metal moments that are too large, or that the real one lacks, and can choose the wrong order."], "values": {"plasma_frequency_eV": 4.08, "rms_fermi_velocity_1e5_m_per_s": 3.34, "resistivity_times_mean_free_path_1e-16_ohm_m2": 10.9, "lowest_plasma_frequency_eV": 3.98, "highest_plasma_frequency_eV": 4.13, "resistivity_times_mean_free_path_along_best_axis_1e-16_ohm_m2": 10.6, "resistivity_times_mean_free_path_along_worst_axis_1e-16_ohm_m2": 11.7, "spin_polarisation_of_current_percent": -33}, "structure": {"cell": {"a": 3.615, "c": 7.326}, "sites": [["Mo", "2a", 0, 0, 0], ["Fe", "2b", 0, 0, 0.5], ["Ni", "4d", 0, 0.5, 0.25]], "relaxed_in": "r²SCAN", "starting_structure": "a calculated one from the Alexandria database"}, "ground_state": {"method": "r²SCAN", "program": "dft", "energy_above_hull_meV_per_atom": 149, "magnetic_order": "ferrimagnetic"}, "notes_on_the_results": {"notes": ["The plasma frequency is 4.13 eV in the ab plane and 3.98 along c, with a root mean square of 4.08.", "The resistivity times λ is 10.6 × 10⁻¹⁶ Ω m² in the ab plane and 11.7 along c, with a harmonic mean of 10.9.", "The mean plasma frequency is 2.36 eV for the majority spin and 3.33 eV for the minority spin, which add in squares. In these sums the two spins have 0.25 and 0.43 states per eV and atom, with root-mean-square velocities of 3.20 and 3.42 × 10⁵ m/s. With one relaxation time, the current's spin polarisation is 33%, in favour of the minority spin."]}, "run_times": {"this_property": ["r²SCAN single point with band energies, 3 runs (4 atoms, 4,500 k-points, spin-polarised): from 13 s (bands at 153 k-points) to 16 s (bands at 320 k-points) on 16 vCPUs (AMD EPYC), summing to 43 s.", "BoltzTraP2, band interpolation and Boltzmann transport, 2 runs (4 atoms, 10 bands): 10 s (153 irreducible k-points) and 13 s (380 irreducible k-points) on 4 vCPUs (AMD EPYC).", "Together these used 13 vCPU-minutes."]}}